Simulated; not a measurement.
{"formula": "Tl2RuCl4F2", "space_group": "C2/m", "property": "magnetic ground state among collinear orders", "method": {"name": "r²SCAN+rVV10", "program": "dft", "known_error": "On insulators without a U in our tests, it told rightly whether a magnet has a net moment or is an antiferromagnet in 124 of 135, missed measured ordered moments by 0.4 μB on average, and gave an order to 9 of 22 that really have none. Its competing phases and elements may have used any of our builds. Put on one zero, their energies agreed within 0.13 meV per atom in nine of ten, but about one magnetic run in fifty ended in another state."}, "notes": ["The moments are spins alone, and a site's is that within a sphere whose radius is about 0.4 of its atom's shortest bond. That holds only a third to three quarters of a 4d or 5d ion's spin.", "The values with spin–orbit coupling rest on a further run, with no atom moved and the spins started along c. All the others leave it out.", "Without a U, the gap in r²SCAN+rVV10 of a compound with moments on an open d shell can be several times too narrow.", "The magnetic orders were compared without spin–orbit coupling, which is strong on Ru, and can change which is lowest."], "caution": "Some of these results are doubtful; see the notes after them.", "values": {"magnetic_order": "antiferromagnetic", "kind_of_order_is_decided_in_this_method": true, "net_moment_μB_per_formula_unit": 0.0, "site_moments_μB": {"Ru": [1.11, -1.11], "F": [0.13, -0.13]}, "with_spin_orbit": {"sizes_of_spin_moments_μB": {"Ru": 1.11}}, "without_it_on_the_same_k_points": {"sizes_of_spin_moments_μB": {"Ru": 1.11}}, "list_of_orders": [{"order": "the ground state's order (spins opposed in all of the Ru–Ru pairs at 5.46 Å and all at 6.43 Å)", "energy_meV_per_magnetic_atom": -4.3}, {"order": "spins opposed in all of the Ru–Ru pairs at 5.46 Å and half at 6.43 Å", "energy_meV_per_magnetic_atom": -3.2}, {"order": "spins opposed in none of the Ru–Ru pairs at 5.46 Å and all at 6.43 Å", "energy_meV_per_magnetic_atom": -2.9}, {"order": "spins opposed in none of the Ru–Ru pairs at 5.46 Å and half at 6.43 Å", "energy_meV_per_magnetic_atom": -1.8}, {"order": "parallel spins", "energy_meV_per_magnetic_atom": 0}]}, "structure": {"cell": {"a": 10.897, "b": 6.844, "c": 5.465, "beta": 99.79}, "sites": [["Tl", "4i", 0.3346, 0, 0.6915], ["Ru", "2a", 0, 0, 0], ["Cl", "8j", 0.0987, 0.2445, 0.8037], ["F", "4i", 0.1366, 0, 0.2646]], "relaxed_in": "r²SCAN+rVV10", "starting_structure": "a calculated one from the Alexandria database"}, "ground_state": {"method": "r²SCAN+rVV10", "program": "dft", "energy_above_hull_meV_per_atom": 7}, "notes_on_the_results": {"notes": ["By their coarse meshes of k-points, the list's energies can be several meV off.", "Spins are opposed in all of the Ru–Ru pairs at 5.46 Å and in all at 6.43 Å.", "This is the lowest state found from 11 collinear starts. The list's distances and energies, per Ru, are from rougher runs with fewer k-points, on the structure relaxed from parallel spins. With the full k-points, and relaxed only where that promised a gain, this state lies 4.3 meV per Ru below parallel spins. Relaxing this order promised next to no gain, so its structure is the one to which the parallel start relaxed. The list leaves out further states, from −1.3 up."]}}